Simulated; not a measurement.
{"formula": "Rb2B12H12", "space_group": "Fm-3", "property": "dielectric response", "method": {"name": "r²SCAN perturbation theory, at 0 K", "program": "dft", "known_error": "In our tests against measurements, in r²SCAN, electronic permittivities of main-group and closed-shell compounds were typically 4% too high (65 crystals), and static ones under 20 were 4% off (85, mostly measured at room temperature)."}, "notes": ["Harmonic stretches of bonds to H lie several per cent above the real ones.", "The indices and the reflectance, at normal incidence, hold well below the gap and above the vibrations, and the polarisability is by Clausius and Mossotti's relation.", "Tensors have x along a and y in the plane of a and b, and a Born tensor is that of the atom at its site's listed position, with a row for each direction of the field.", "The listed frequencies are harmonic, at Γ and transverse, with each degenerate set given once. Stability away from Γ wasn't calculated.", "The remaining notes are on the crystal's structure and ground state.", "The gap in r²SCAN is typically 20 to 30% too narrow, by our tests."], "values": {"static_permittivity": 3.89, "electronic_permittivity": 2.49, "ionic_permittivity": 1.4, "refractive_index": 1.58, "principal_refractive_indices": [1.578, 1.578, 1.578], "birefringence": 0.0, "reflectance_below_the_gap": 0.05, "electronic_polarisability_Å3_per_formula_unit": 25.3, "static_permittivity_tensor": [[3.89, 0, 0], [0, 3.89, 0], [0, 0, 3.89]], "electronic_permittivity_tensor": [[2.49, 0, 0], [0, 2.49, 0], [0, 0, 2.49]], "born_charges_e": [{"site": "Rb", "mean": 1.26}, {"site": "B", "mean": 0.06, "tensor": [[-0.13, 0, 0], [0, 0.06, 0.25], [0, 0.15, 0.25]]}, {"site": "H", "mean": -0.27, "tensor": [[-0.14, 0, 0], [0, -0.24, -0.25], [0, -0.2, -0.43]]}], "infrared_active_frequencies_cm-1": [95, 547, 728, 767, 775, 887, 953, 1093, 2546, 2560], "permittivity_that_each_adds": [1.35, 0.0, 0.0, 0.0, 0.0, 0.0, 0.0, 0.01, 0.0, 0.03], "other_optical_frequencies_cm-1": [69, 121, 558, 594, 598, 690, 692, 766, 781, 787, 797, 919, 946, 954, 963, 987, 1002, 1005, 2563, 2564, 2595], "highest_polar_longitudinal_frequency_cm-1": 2576}, "structure": {"cell": {"a": 10.843}, "sites": [["Rb", "8c", 0.25, 0.25, 0.25], ["B", "48h", 0, 0.0816, 0.1326], ["H", "48h", 0, 0.1384, 0.2273]], "relaxed_in": "r²SCAN", "starting_structure": "a measured one from the Crystallography Open Database"}, "ground_state": {"method": "r²SCAN", "program": "dft", "energy_above_hull_meV_per_atom": 0, "magnetic_order": "none"}, "notes_on_the_results": {"notes": ["Of the 1.40 that the ions add to the mean permittivity, 1.35 comes from the vibration at 95 cm⁻¹ (kinetic energy 50% B and 45% Rb). The polar vibrations' mean frequency, weighted by what each adds and taken over inverse squares, is 97 cm⁻¹.", "The lowest optical vibration's kinetic energy is 100% Rb, and the highest one's 91% H.", "The structure's symmetry forbids piezoelectricity."]}, "run_times": {"this_property": ["r²SCAN DFPT Γ-point phonons, permittivity and Born charges with their ground state (26 atoms, 3×3×3 k-mesh, further k-points of its own for the field's response): 29 s on 16 vCPUs (AMD EPYC)."]}}